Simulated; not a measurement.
{"formula": "BaPb2O2S", "space_group": "P2_1/m", "property": "spin–orbit splittings at the band edges", "method": {"name": "r²SCAN with spin–orbit coupling", "program": "dft", "known_error": "In our tests on 11 semiconductors with no atom heavier than tellurium, r²SCAN's split-off energies were typically 5% under the measured ones (in Carrier and Wei, arXiv:cond-mat/0403409), while its gaps are usually too narrow, and its spin splittings have had only one test against measurement (Sakano et al., arXiv:1205.3005)."}, "notes": ["The bands, and so the gap, were made self-consistent with spin–orbit coupling, with no atom moved.", "The crystal has an inversion, which with time reversal keeps every level twofold, so no band's spins are split.", "Coordinates of k are in the reciprocal axes of the conventional cell.", "The remaining notes are on the crystal's structure and ground state.", "The gap in r²SCAN+rVV10 is typically 20 to 30% too narrow, by our tests.", "With spin–orbit coupling a gap in r²SCAN+rVV10 is usually too narrow, so it needn't be nearer the real one than the gap without."], "values": {"r²SCAN_gap_without_the_coupling_eV": 2.65, "r²SCAN_gap_with_the_coupling_eV": 2.48, "valence_top_at": "near k = (0.29, 0, 0.37)", "conduction_bottom_at": "near k = (0.15, 0.21, −0.44)", "valence_spin_splitting_meV": 0, "valence_spin_splitting_coefficient_α_eV_Å": 0, "conduction_spin_splitting_meV": 0, "conduction_spin_splitting_coefficient_α_eV_Å": 0}, "structure": {"cell": {"a": 7.049, "b": 6.052, "c": 7.14, "beta": 109.91}, "sites": [["Ba", "2e", 0.1948, 0.25, 0.4577], ["Pb", "2e", 0.0795, 0.25, 0.9269], ["Pb", "2e", 0.633, 0.25, 0.123], ["O", "4f", 0.1348, 0.5044, 0.733], ["S", "2e", 0.6748, 0.25, 0.7452]], "relaxed_in": "r²SCAN+rVV10", "starting_structure": "a calculated one from the Alexandria database"}, "ground_state": {"method": "r²SCAN+rVV10", "program": "dft", "energy_above_hull_meV_per_atom": 0, "magnetic_order": "none"}, "notes_on_the_results": {"notes": ["Without the coupling, neither edge is a threefold level that lies clear of the other bands, so no split-off energy is given."]}, "run_times": {"this_property": ["r²SCAN single point, 2 runs (12 atoms): 15 s (36 k-points) and 35 s (150 k-points) on 4 vCPUs (Intel Xeon).", "r²SCAN single point with band energies (12 atoms, 36 k-points, bands at 100 k-points): 16 s on 16 vCPUs (Intel Xeon).", "r²SCAN single point with band energies, 3 runs (12 atoms, 36 k-points): from 18 s (bands at 15 k-points) to 28 s (bands at 45 k-points) on 4 vCPUs (Intel Xeon), summing to 70 s.", "r²SCAN+SOC single point with band energies (12 atoms, 36 k-points, with a search for the band edges over many further k-points): 15 s on 16 vCPUs (Intel Xeon).", "Together these used 16 vCPU-minutes."]}}